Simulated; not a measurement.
{"formula": "SrSc2Te4", "space_group": "Cmcm", "property": "band gap under pressure", "method": {"name": "r²SCAN+rVV10, from cells of slightly less and more volume with the shape and atoms relaxed, at 0 K", "program": "dft", "known_error": "In our tests of r²SCAN on nine mostly stiff crystals without moments, the gap's dE/d ln V was on average 1.0 eV from the measured one and its dE/dP 7 meV per GPa, though a soft crystal's error per GPa can be many times that."}, "notes": ["The remaining notes are on the crystal's structure and ground state.", "With spin–orbit coupling a gap in r²SCAN+rVV10 is usually too narrow, so it needn't be nearer the real one than the gap without."], "caution": "Some of these results are doubtful; see the notes after them.", "values": {"gap_slope_with_pressure_meV_per_GPa": -70.3, "gap_slope_with_log_volume_eV": 3.47, "least_direct_gap_slope_with_log_volume_eV": 1.9, "hydrostatic_bulk_modulus_GPa": 49.3}, "structure": {"cell": {"a": 4.253, "b": 13.859, "c": 14.584}, "sites": [["Sr", "4c", 0, 0.1129, 0.25], ["Sc", "8f", 0, 0.366, 0.067], ["Te", "4a", 0, 0, 0], ["Te", "4c", 0, 0.4365, 0.25], ["Te", "8f", 0, 0.2699, 0.6117]], "relaxed_in": "r²SCAN+rVV10", "starting_structure": "a calculated one from the Alexandria database"}, "ground_state": {"method": "r²SCAN+rVV10", "program": "dft", "energy_above_hull_meV_per_atom": 33, "band_gap_eV": 0.34, "band_gap_with_spin_orbit_eV": 0.13, "magnetic_order": "none"}, "notes_on_the_results": {"notes": ["With 1% less and more volume (steps of 0.01 in ln V), and the shape and atoms relaxed, the pressure changes by +0.50 and −0.48 GPa, which is a bulk modulus of 49.3 GPa. Each 1% of volume changes a by 0.30%, b by 0.35% and c by 0.35%.", "The r²SCAN+rVV10 gap changes by −35 meV when squeezed and by +34 meV when stretched, so dE/d ln V is 3.47 eV and dE/dP is −70.3 meV per GPa.", "The least direct gap changes by −19 meV when squeezed and by +19 meV when stretched, so its dE/d ln V is 1.90 eV and its dE/dP is −38.5 meV per GPa.", "Spin–orbit coupling more than halves the gap in r²SCAN+rVV10, so these values, which leave it out, may be far off.", "The remaining notes are on the crystal's structure and ground state.", "The crystal lies 33 meV per atom above another structure of this formula, one from the Materials Project in space group Pnma.", "In r²SCAN+rVV10, a gap as narrow as this crystal's is often half the real one, or less."]}, "run_times": {"this_property": ["r²SCAN+rVV10 relaxation in a fixed cell, 6 runs (14 atoms, 96 k-points): from 12 s (3 steps) to 43 s (1 step) on 16 vCPUs, summing to 2.5 min.", "r²SCAN+rVV10 single point with band energies, 3 runs (14 atoms, 80 k-points, bands at 32 k-points): 6 to 13 s each on 16 vCPUs, summing to 30 s.", "Together these used 47 vCPU-minutes."]}}